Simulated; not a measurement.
{"formula": "C14H15NO", "space_group": "P-1", "property": "Bader charges", "method": {"name": "r²SCAN+rVV10, with Bader's analysis of the density", "program": "our DFT code", "known_error": "In our tests on over 100 crystals, our DFT code's and VASP's mean charges of an element differed by 0.01 e in the median, and by about 0.3 e at most, in perchlorates, where our DFT code's match a calculation with all the electrons."}, "notes": ["Sites are numbered by element in the order of the structure's list, and are given only where an element's atoms differ by 0.05 e or more.", "A Bader charge is not an oxidation state: in a salt it's usually smaller, and in an alloy it also counts how the atoms share the space.", "Our own script averages the atoms' charges, and gives any maximum of the density on a bond between two like atoms of a non-metal or metalloid to those atoms.", "The remaining notes are on the crystal's structure and ground state.", "In a crystal of molecules, the gap in r²SCAN+rVV10 was typically 35 to 45% narrower than by G₀W₀ in our tests."], "values": {"mean_charges_e": {"C": 0.11, "H": 0.04, "O": -1.14, "N": -1.05}, "charges_of_unlike_sites_e": {"C1": -0.06, "C2": -0.05, "C3": -0.04, "C4": -0.04, "C5": 0.37, "C6": 0.01, "C7": 0.4, "C8": 0.42, "C9": -0.04, "C10": -0.06, "C11": -0.03, "C12": -0.02, "C13": 0.33, "C14": 0.34, "H1": 0.03, "H2": 0.02, "H3": 0.05, "H4": 0.04, "H5": 0.03, "H6": 0.06, "H7": 0.12, "H8": 0.03, "H9": 0.01, "H10": 0.06, "H11": 0.01, "H12": 0.06, "H13": 0.04, "H14": 0.04, "H15": 0.06}, "mean_basin_volumes_Å3": {"C": 10.1, "H": 6.4, "O": 14.4, "N": 10.4}}, "structure": {"cell": {"a": 6.36, "b": 8.991, "c": 9.606, "alpha": 96.25, "beta": 92.09, "gamma": 102.97}, "sites": [["C", "2i", 0.0004, 0.2192, 0.2499], ["C", "2i", 0.0023, 0.6341, 0.6878], ["C", "2i", 0.1901, 0.474, 0.3512], ["C", "2i", 0.1966, 0.1793, 0.2242], ["C", "2i", 0.1989, 0.0216, 0.1535], ["C", "2i", 0.2207, 0.4193, 0.9412], ["C", "2i", 0.2399, 0.1892, 0.6123], ["C", "2i", 0.2745, 0.3088, 0.8311], ["C", "2i", 0.3859, 0.4343, 0.3277], ["C", "2i", 0.3885, 0.2885, 0.2636], ["C", "2i", 0.3968, 0.1419, 0.6822], ["C", "2i", 0.4176, 0.2175, 0.8219], ["C", "2i", 0.4104, 0.8308, 0.097], ["C", "2i", 0.4449, 0.9582, 0.3313], ["H", "2i", 0.0509, 0.3872, 0.9646], ["H", "2i", 0.0562, 0.938, 0.182], ["H", "2i", 0.1505, 0.8657, 0.7784], ["H", "2i", 0.1544, 0.6028, 0.668], ["H", "2i", 0.1813, 0.0216, 0.0393], ["H", "2i", 0.1865, 0.5879, 0.3999], ["H", "2i", 0.1659, 0.1672, 0.5071], ["H", "2i", 0.2498, 0.5347, 0.9084], ["H", "2i", 0.256, 0.744, 0.0941], ["H", "2i", 0.3184, 0.4239, 0.0377], ["H", "2i", 0.2975, 0.9007, 0.3796], ["H", "2i", 0.4439, 0.8528, -0.0106], ["H", "2i", 0.4596, 0.7431, 0.7562], ["H", "2i", 0.4935, 0.9294, 0.6081], ["H", "2i", 0.4638, 0.483, 0.6398], ["O", "2i", 0.1631, 0.2917, 0.7023], ["N", "2i", 0.3983, 0.9751, 0.1828]], "relaxed_in": "r²SCAN+rVV10", "starting_structure": "a measured one from the Crystallography Open Database"}, "ground_state": {"method": "r²SCAN+rVV10", "program": "our DFT code", "energy_above_hull_meV_per_atom": 199, "magnetic_order": "none"}, "run_times": {"this_property": ["Our DFT code, r²SCAN+rVV10 single point with Bader charges (62 atoms, 80 k-points): 35 s on 16 vCPUs (AMD EPYC)."]}}